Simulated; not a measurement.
{"formula": "Mg6TiO8", "space_group": "Fm-3m", "property": "point defect", "of": {"defect": "Al on Ti's site"}, "method": {"name": "HSE06 supercell at one k-point, with the atoms held where r²SCAN left them after a search in PBEsol, and corrected for its size", "program": "VASP 6.6.1, with our DFT code for the band gap and the permittivities, and pydefect 0.10.1 for the correction", "known_error": "Only two deep acceptors' levels were checked, which were 0.06 and 0.13 eV deeper than measured; it binds localised holes less deeply than our study in r²SCAN, by up to 2 eV in the widest gaps."}, "notes": ["Charges from +1 to −1 were calculated, in a supercell of 90 atoms whose images lie 10.3 Å apart. There, at one mean-value k-point, away from Γ, VASP relaxed nine defect structures with PBEsol, and then, with r²SCAN, the best at each charge that the defect held. A relaxation stops, often at its first step in the second functional, once it is predicted to gain under 4 meV more in the first or 8 meV in the second, and that gain is counted. One that runs out of steps may have up to 50 meV left. The size correction (after Kumagai and Oba) uses a static permittivity of 11.9.", "Only the nearest neighbours are listed, so longer bonds may be left out.", "In such a compound of Ti, HSE06's gap may be too wide as well as too narrow, and the levels' depths err with it.", "The remaining notes are on the crystal's structure and ground state.", "In a wide-gap oxide of Ti, V, Nb, Ta, Mo or W, the gap in r²SCAN is typically 0 to 15% below the measured edge of absorption, by our tests."], "structure": {"cell": {"a": 8.427}, "sites": [["Mg", "24d", 0, 0.25, 0.25], ["Ti", "4a", 0, 0, 0], ["O", "8c", 0.25, 0.25, 0.25], ["O", "24e", 0.2319, 0, 0]], "relaxed_in": "r²SCAN", "starting_structure": "a calculated one, made by putting other elements into a structure from the Materials Project or the Crystallography Open Database and relaxing it with the learned potential PET-OMat"}, "values": {"host_band_gap_eV": 5.47, "stable_charges": [0, -1], "further_charges_may_be_stable": true, "transition_levels": [{"charges": "0/-1", "above_valence_band_eV": 0.77, "below_conduction_band_eV": 4.7}]}, "ground_state": {"method": "r²SCAN", "program": "our DFT code", "energy_above_hull_meV_per_atom": 32, "magnetic_order": "none"}, "notes_on_the_results": {"notes": ["VASP then ran HSE06 on two of the defect's structures and on the perfect cell, with the atoms held. Those are the states that were stable in r²SCAN or might become so, and the hybrid hasn't tested any other charge. The valence-band top is the perfect cell's highest level, moved by r²SCAN's step from its k-point to the true top, and the gap of 5.5 eV is HSE06's by our DFT code.", "As the Fermi level rises through the gap, the defect's charge goes from 0 to −1. (0/−1) lies 0.77 eV above the valence-band top and 4.70 eV below the conduction-band bottom. No positive state was found to be stable in the gap (but no starting structure put a second hole into the first one's distortion).", "Counting from the valence-band top, the study from r²SCAN's energies, in the same gap, has (0/−1) at 1.50 eV. That study's energy at a charge of 0 isn't plain r²SCAN's, whose self-interaction tends to spread a carrier. The trapped hole's energy is taken from its orbital, as calculated in the same structure without that carrier.", "At a charge of −1, it has 6 O at 1.92 Å, where Ti had 6 O at 1.95 Å. At a charge of 0, with one unpaired electron and 73% of the atoms' spin on one O, it has 5 O at 1.81 to 1.87 Å, where Ti had 6 O at 1.95 Å (of which 1 O is now 2.28 Å away).", "With self-interaction taken out, the study in r²SCAN traps a hole 1.50 eV from the valence-band top, at a charge of 0. Methods can differ by half an eV or more on such a carrier, even on one structure."]}, "run_times": {"this_property": ["Our DFT code, r²SCAN single point (15 atoms, 4×4×4 k-mesh): 7 s on 4 vCPUs (AMD EPYC).", "Our DFT code, HSE06 single point with band energies (15 atoms, 4×4×4 k-mesh, bands at 1 k-point): 16 s on 16 vCPUs (AMD EPYC).", "Our DFT code, r²SCAN single point with band energies (15 atoms, 5×5×5 k-mesh, bands at 4 k-points): 6 s on 4 vCPUs (AMD EPYC).", "Our DFT code, r²SCAN DFPT Γ-point phonons, permittivity and Born charges with their ground state (15 atoms, 4×4×4 k-mesh, further k-points of its own for the field's response): 20 s on 16 vCPUs (AMD EPYC).", "pydefect, finite-size charge corrections, 16 runs: 2 to 3 s each on 4 vCPUs, summing to 38 s.", "Its runs, timed or not, include those on the perfect crystal, and the semilocal search for the defect's structures."]}}